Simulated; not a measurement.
{"formula": "Tl2AgCuBr6", "space_group": "P2_1/c", "property": "electric field gradients and quadrupole couplings", "method": {"name": "r²SCAN+U+rVV10 (U = 3 eV on Cu)", "program": "dft", "known_error": "In our tests on 74 crystals, none a known magnet or with a U, 83 quadrupole couplings lay typically 10% from the measured ones, but small ones can be far off, and in four salts with nearly degenerate d orbitals Fe's Mössbauer splittings were mostly 1.6 to 3 times too large."}, "notes": ["The gradients are for atoms at rest. Vzz is the tensor's principal value of largest size. A coupling is the size of eQVzz/h, for the isotope's tabulated quadrupole moment Q (Stone, IAEA, INDC(NDS)-0833, 2021). A site's number counts its element's sites in the structure's order.", "Spin–orbit coupling is left out, which can move the gradients at and beside Tl. In our tests it moved some heavy elements' by next to nothing, and Bi's in Bi₂Se₃ by over half.", "We haven't compared a gradient at Tl with measurement, so the known error doesn't cover it."], "caution": "Some of these results are doubtful; see the notes after them.", "structure": {"cell": {"a": 7.177, "b": 7.231, "c": 12.79, "beta": 122.63}, "sites": [["Tl", "4e", 0.2643, 0.0418, 0.7524], ["Ag", "2a", 0, 0, 0], ["Cu", "2d", 0.5, 0, 0.5], ["Br", "4e", 0.196, -0.008, 0.2373], ["Br", "4e", 0.2469, 0.6957, 0.0188], ["Br", "4e", 0.3235, 0.228, 0.0204]], "relaxed_in": "r²SCAN+U+rVV10 (U = 3 eV on Cu)", "starting_structure": "a calculated one from the Alexandria database"}, "values": {"sites": {"Tl": {"Vzz_1e21_V_per_m2": 3.64, "asymmetry": 0.97}, "Ag": {"Vzz_1e21_V_per_m2": -1.97, "asymmetry": 0.21}, "Cu": {"Vzz_1e21_V_per_m2": -4.72, "asymmetry": 0.02, "Vzz_axis": "at 89° to its shortest bond (to Br)", "isotope": "63Cu", "quadrupole_coupling_size_MHz": 25.1, "highest_NQR_line_MHz": 12.6}, "Br1": {"Vzz_1e21_V_per_m2": 34.5, "asymmetry": 0.05, "isotope": "79Br", "quadrupole_coupling_size_MHz": 257, "highest_NQR_line_MHz": 129}, "Br2": {"Vzz_1e21_V_per_m2": 43.0, "asymmetry": 0.06, "isotope": "79Br", "quadrupole_coupling_size_MHz": 321, "highest_NQR_line_MHz": 161}, "Br3": {"Vzz_1e21_V_per_m2": 43.0, "asymmetry": 0.06, "isotope": "79Br", "quadrupole_coupling_size_MHz": 321, "highest_NQR_line_MHz": 161}}}, "ground_state": {"method": "r²SCAN+U+rVV10", "program": "dft", "energy_above_hull_meV_per_atom": 29, "magnetic_order": "none"}, "notes_on_the_results": {"notes": ["Among the atoms of Cu, Vzz lies along 2 different directions.", "By Löwdin's projections, Cu's d orbitals hold 9.64 electrons, and dxy + dx²−y² − (dxz + dyz)/2 − dz² is −0.25, with z along the axis of Vzz. These counts move charge from anions to cations, so they compare only between sites with like neighbours, and to about 0.03 electron. A positive imbalance makes Vzz more positive, but uneven p orbitals, which aren't counted, often outweigh it.", "At Tl, Ag, Br1, Br2 and Br3, a coarser mesh of k-points may change the gradient by up to a quarter, or by 0.04 × 10²¹ V/m² where it is small.", "Where the asymmetry is near 1, Vzz's sign and axis say little.", "The remaining notes are on the crystal's structure and ground state.", "The crystal comes out as a metal with its U, which suits insulators: a U favours moments, and an order of charges or orbitals that would open a gap can be missed."]}, "run_times": {"this_property": ["r²SCAN+U+rVV10 single point with electric field gradients, 2 runs (20 atoms): 40 s (168 k-points) and 80 s (350 k-points) on 16 vCPUs (Intel Xeon).", "r²SCAN+U+rVV10 single point (20 atoms, 168 k-points): 36 s on 16 vCPUs (Intel Xeon).", "Together these used 42 vCPU-minutes."]}}